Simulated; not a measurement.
{"formula": "CsSc2Cl7", "space_group": "P2_1/m", "property": "relaxed structure and formation energy", "method": {"name": "r²SCAN+rVV10", "program": "dft"}, "notes": ["A learned potential took the relaxation's first steps, and DFT finished it. No distortion of lower symmetry was looked for, except any that an order of spins or orbitals brings, so the crystal may be unstable against one.", "The hull is built from a list of measured and predicted phases of these elements, in the same method. Most of those were relaxed by a learned potential and then loosely by DFT, which in a few left the potential's cell as it was.", "In our tests the cohesive energies of 22 transition metals missed by 0.4 eV per atom on average, and a compound carries its elements' errors in proportion.", "A label such as Cl1 counts that element's sites, in the structure's order.", "The formation energy is relative to bcc Cs, hcp Sc (ferromagnetic in r²SCAN+rVV10, unlike the real metal; the moments lower that metal by about 40 meV per Sc atom) and Cl₂ molecules.", "Our list of phases has no other structure of this formula, so none was compared.", "The gap of a halide in r²SCAN+rVV10 is typically 25 to 35% too narrow, by our tests."], "values": {"formation_energy_eV_per_atom": -2.508, "energy_above_hull_meV_per_atom": 19, "cohesive_energy_eV_per_atom": 4.35, "band_gap_eV": 3.64, "gap_is_direct": false, "least_direct_gap_eV": 3.74, "density_g_per_cm3": 2.83, "volume_Å3_per_atom": 27.63, "magnetic_order": "none", "dimensions_of_bonding": 3, "is_polar": false, "nearest_neighbours_Å": {"Sc–Cl": 2.33, "Cs–Cl": 3.57}, "neighbours": {"Cs": "12 Cl at 3.57 to 3.76 Å [CsCl₁₂ anticuboctahedron]", "Sc": "6 Cl at 2.33 to 2.58 Å [ScCl₆ octahedron, uneven bonds, angles 79 to 99°]", "Cl1, Cl2 and Cl3": "2 Sc at 2.53 to 2.58 Å (81 to 83° apart) and 2 Cs at 3.67 to 3.76 Å", "Cl4": "1 Sc at 2.33 Å and 2 Cs at 3.57 and 3.71 Å", "Cl5": "2 Sc at 2.49 and 2.50 Å (93° apart) and 1 Cs at 3.73 Å"}, "shortest_distances_of_other_pairs_Å": {"Sc–Sc": 3.37}, "lowest_mixture_of_other_formulas": [{"formula": "ScCl3", "space_group": "R-3", "share_of_atoms": 0.533, "formation_energy_eV_per_atom": -2.51, "structure_is_from": "the Materials Project"}, {"formula": "Cs3Sc2Cl9", "space_group": "R-3c", "share_of_atoms": 0.467, "formation_energy_eV_per_atom": -2.547, "structure_is_from": "the Materials Project"}], "energy_above_that_mixture_meV_per_atom": 19}, "structure": {"cell": {"a": 6.296, "b": 11.974, "c": 7.33, "beta": 90.26}, "sites": [["Cs", "2e", 0.0536, 0.25, 0.3614], ["Sc", "4f", 0.4054, 0.1095, 0.8499], ["Cl", "2e", 0.1023, 0.25, 0.8633], ["Cl", "2e", 0.555, 0.25, 0.085], ["Cl", "2e", 0.5621, 0.25, 0.6304], ["Cl", "4f", 0.2436, 0.0035, 0.6208], ["Cl", "4f", 0.262, 0.499, 0.1135]], "relaxed_in": "r²SCAN+rVV10", "before_relaxation": {"source": "a calculated one from the Open Quantum Materials Database", "space_group": "P2_1/m", "cell": {"a": 6.431, "b": 12.09, "c": 7.486, "beta": 90.45}, "sites": [["Cs", "2e", 0.0542, 0.25, 0.37], ["Sc", "4f", 0.4048, 0.1104, 0.8556], ["Cl", "2e", 0.1068, 0.25, 0.8686], ["Cl", "2e", 0.5496, 0.25, 0.0873], ["Cl", "2e", 0.5611, 0.25, 0.6413], ["Cl", "4f", 0.2454, 0.0067, 0.6266], ["Cl", "4f", 0.2674, 0.5003, 0.1125]]}}, "notes_on_the_results": {"notes": ["Through its 6 Cl, Sc shares a face with 1 Sc, and an edge with 1 Sc. That count leaves out Cs.", "No moments survive from a start with parallel spins.", "The band gap is indirect, from a point near k = (0.02, 0.06, 0.2) to the zone-boundary point k = (0.5, 0, 0). The least direct gap lies at the zone-boundary point k = (0.5, 0, 0). Here k is in the reciprocal axes of the conventional cell."], "on_the_method": {"known_error": "On compounds with a large volume per atom in our tests, it missed measured formation enthalpies by 0.06 eV per atom and volumes by 1.7% on average. Its competing phases and elements may have used any of our builds. Put on one zero, their energies agreed within 0.13 meV per atom in nine of ten, but about one magnetic run in fifty ended in another state."}}, "run_times": {"relaxation_and_ground_state": ["The learned potential PET-MAD, first guess at the structure, which DFT may not use (20 atoms): 11 s on 4 vCPUs (Intel Xeon).", "r²SCAN+rVV10 single point, 2 runs (20 atoms): 16 s (72 k-points) and 82 s (18 k-points, spin-polarised) on 4 vCPUs.", "r²SCAN+rVV10 relaxation (20 atoms, 18 k-points, 7 steps): 27 s on 4 vCPUs (Intel Xeon 6975P-C).", "r²SCAN+rVV10 single point with band energies, 3 runs (20 atoms, 16 k-points): from 13 s (bands at 10 k-points) to 70 s (bands at 76 k-points) on 4 vCPUs, summing to 1.7 min.", "Together these used 16 vCPU-minutes."]}}